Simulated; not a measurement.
{"formula": "CaCoF4", "space_group": "I4_1/a", "property": "magnetic ground state among collinear orders", "method": {"name": "r²SCAN+U (U = 2.3 eV on Co)", "program": "dft", "known_error": "On oxides and halides with a U in our tests, it told rightly whether a magnet has a net moment or is an antiferromagnet in 158 of 184, missed measured ordered moments by 0.3 μB on average, and gave an order to 10 of 11 that really have none. Its competing phases and elements may have used any of our builds. Put on one zero, their energies agreed within 0.13 meV per atom in nine of ten, but about one magnetic run in fifty ended in another state."}, "notes": ["The moments are spins alone, and a site's is that within a sphere whose radius is about 0.4 of its atom's shortest bond.", "In our tests on five chlorides and bromides, the gap in r²SCAN with a U was up to 1.5 eV too narrow. We have tested no fluoride, whose gap may be several eV too narrow."], "caution": "Some of these results are doubtful; see the notes after them.", "values": {"magnetic_order": "antiferromagnetic", "kind_of_order_is_decided_in_this_method": true, "net_moment_μB_per_formula_unit": 0.0, "site_moments_μB": {"Co": [2.6, -2.6]}, "list_of_orders": [{"order": "the ground state's order (spins opposed in all of the Co–Co pairs at 3.78 Å and none at 5.26 Å)", "energy_meV_per_magnetic_atom": -2.0}, {"order": "spins opposed in 3/4 of the Co–Co pairs at 3.78 Å and half at 5.26 Å", "energy_meV_per_magnetic_atom": -1.5}, {"order": "spins opposed in half of the Co–Co pairs at 3.78 Å and all at 5.26 Å", "energy_meV_per_magnetic_atom": -1.1}, {"order": "spins opposed in half of the Co–Co pairs at 3.78 Å and none at 5.26 Å", "energy_meV_per_magnetic_atom": -1.0}, {"order": "parallel spins", "energy_meV_per_magnetic_atom": 0}]}, "structure": {"origin_choice": 2, "cell": {"a": 5.26, "c": 10.854}, "sites": [["Ca", "4a", 0, 0.25, 0.125], ["Co", "4b", 0, 0.25, 0.625], ["F", "16f", 0.1942, 0.001, 0.2787]], "relaxed_in": "r²SCAN+U (U = 2.3 eV on Co)", "starting_structure": "a calculated one from the Alexandria database"}, "ground_state": {"method": "r²SCAN+U", "program": "dft", "energy_above_hull_meV_per_atom": 25}, "notes_on_the_results": {"notes": ["By their coarse meshes of k-points, the list's energies can be several meV off.", "In a separate calculation of its elastic constants at 0 K, a strain lowered the structure's energy, so it came out mechanically unstable. These values are for it undistorted.", "Spins are opposed in all of the Co–Co pairs at 3.78 Å and in none at 5.26 Å. The spins form alternating (001) layers, 2.7 Å apart.", "This is the lowest state found from seven collinear starts. The list's distances and energies, per Co, are from rougher runs with fewer k-points, on the structure relaxed from parallel spins. With the full k-points, and relaxed only where that promised a gain, this state lies 2.0 meV per Co below parallel spins. Relaxing this order promised next to no gain, so its structure is the one to which the parallel start relaxed. The list leaves out further states, from −0.6 up.", "The electrons with a U may settle in several states, and this is the lowest that a search found in this cell."]}}